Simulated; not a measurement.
{"subject": "Zn₂SnO₄ with Si on 3.12% of the Zn sites (7.7×10²⁰ cm⁻³)", "series": ["Dopants on 3.12% of the Zn sites of Zn₂SnO₄ (7.7×10²⁰ cm⁻³)", "Si on Zn in Zn₂SnO₄"], "host": {"name": "Zn₂SnO₄", "space_group": "P4_122", "conventional_vectors_ang": {"a": [6.133, 0.0, 0.0], "b": [0.0, 6.133, 0.0], "c": [0.0, 0.0, 8.615]}, "about": "Its lattice was relaxed beforehand in our DFT code, with r²SCAN. It's an inverse spinel with its octahedral Zn and Sn ordered.", "conduction_edge_at": "Γ", "valence_edge_at": "0.56 of the way from Γ to Z"}, "cell": {"about": "One neutral dopant in a periodic cell with the undoped lattice, so the dopants form an ordered array, all of them substitutional, with no pairs, clusters or compensating defects. It doesn't show whether so much can be dissolved, or how much of it would be active in a real sample. In particular, one neutral dopant can't form a negative DX centre by taking another's electron.", "formula": "Zn31Sn16O64Si", "nearest_dopants_apart_ang": 12.2, "vectors_ang": [[6.133, 6.133, 8.615], [6.133, -6.133, -8.615], [-6.133, 6.133, -8.615]]}, "structure": {"method": "r²SCAN in VASP 6.6.1 (our patched build), on a k-mesh of 3×3×3, through Γ, with our own optimiser. PBEsol first relaxed 12 starts with no symmetry in a cell of 56 atoms: the dopant on each of the 2 distinct sites, and on the best one or two, with its neighbours moved out or in, with a bond broken in either of two ways, and shaken. r²SCAN then relaxed the lowest few there, each with the symmetry that it nearly had, and the best once more with no symmetry and a bond stretched. That search was repeated in a cell of 28 atoms, where free electrons cost more, and its best form, if new, was tried too. The lowest, and up to five others that might be lower at this concentration, were then relaxed in this cell. A form with less symmetry is taken only if it's lower by about 0.03 eV. In r²SCAN, a dopant whose valence differs from the replaced atom's began with a moment, and unless one is given lost it, or was lower without it. A hybrid's own relaxation, which wasn't run, might trap a carrier that this leaves free.", "known_error": "The search can miss a lower form for a dopant with two or more spare electrons. ", "site": "Zn 4c, beside 4 O", "point_group": "2", "keeps_the_site's_symmetry": true, "dopant's_move_ang": 0.02, "bonds_ang": ["O 1.660", "O 1.660", "O 1.679", "O 1.679"], "the_replaced_atom's_bonds_ang": ["O 1.973", "O 1.973", "O 2.016", "O 2.016"], "atoms_near_the_dopant_ang": ["Si 0.000 0.000 0.000", "O 0.036 -1.410 0.877", "O -1.410 0.036 -0.877", "O 1.324 0.075 -1.029", "O 0.075 1.324 1.029", "Sn -2.958 1.507 -1.038", "Sn 1.507 -2.958 1.038", "Sn 1.437 -0.145 -3.210", "Sn -0.145 1.437 3.210", "Zn -1.590 -2.954 1.082", "Zn -2.954 -1.590 -1.082", "O 3.008 -1.599 0.975", "O -1.599 3.008 -0.975", "O 2.984 1.633 1.000", "O 1.633 2.984 -1.000", "O -0.045 1.349 -3.310", "O 1.349 -0.045 3.310", "O -1.504 -0.061 3.271", "O -0.061 -1.504 -3.271", "Sn 3.146 1.516 -1.054", "Sn 1.516 3.146 1.054", "O -1.623 -3.118 -1.008", "O -3.118 -1.623 1.009", "O 1.653 -3.123 -1.021", "O -3.123 1.653 1.021", "Zn 3.016 -0.017 2.164", "Zn -0.017 3.016 -2.164", "Zn -1.608 -0.187 -3.349", "Zn -0.187 -1.608 3.349", "Zn -0.017 -3.138 -2.158", "Zn -3.138 -0.017 2.158", "Zn 3.279 -1.627 -1.101", "Zn -1.627 3.279 1.101"], "other_forms": [{"energy_over_it_eV": 0.11, "site": "Zn 4a, beside 6 O", "point_group": "2", "keeps_the_site's_symmetry": true, "dopant's_move_ang": 0.08, "bonds_ang": ["O 1.796", "O 1.796", "O 1.829", "O 1.829", "O 1.894", "O 1.894"]}], "notes": ["Another site or form lies close, and the other methods might prefer it."]}, "lattice_strain": {"method": "r²SCAN in VASP 6.6.1 (our patched build): the doped cell's stress, less the undoped cell's and corrected for the plane waves' cutoff and the forces left on its atoms, over the host's stiffness. This is the strain that would free the cell, to first order, averaged over the dopant's orientations. It includes the free carriers' own effect. The bands below are at the undoped lattice, and the gap's further change is the undoped host's under this strain, in r²SCAN.", "known_error": "Against measured lattices, for 17 dopants in Si, Ge, diamond, GaAs, GaSb and two oxides, the median error in the strain over the dopants' density was 0.25 Å³, or 9%, with every sign right, which passed our check. In those oxides, Nb's in SrTiO₃ was 1% too large, and Sn's in In₂O₃ 37% too small. It has no layered host.", "mean_linear_strain_percent": 0.138, "by_axis_percent": {"across c": 0.126, "along c": 0.162}, "linear_strain_over_the_dopants'_density_ang3": 1.79, "gap's_further_change_eV": -0.018}, "bands": {"method": "Each method is a self-consistent run in VASP 6.6.1 (our patched build) on the structure above, with a Gaussian smearing of 0.08 eV and no spin–orbit coupling. Our own script unfolds its orbitals by projecting them on the host's Bloch states. A doped cell's band edge is where most of the weight of the host's edge state has gone, so the dopant's own states may lie in the gap beyond it. Where the dopant splits degenerate states, an edge or valley is the mean of those that fold onto one k-point of the cell. Changes are from the same cell with no dopant, and an edge's own shift is against the mean potential at the cores of the host's atoms beyond the dopant's neighbours. A share on an atom is that of the weight within all the atoms' spheres. Carriers count as free where over half of their orbital (or 35%, if that gives a whole number of them) lies on the host's few states nearest the edge, or nearly all on its nearest dozen, and the edge itself holds some. Two filled orbitals that share one such state evenly count as one. The plane waves reach 430 eV, with the PAW files O_GW, Si_GW, Sn_d and Zn_GW. The undoped host's Fermi surface for that many carriers comes from fine k-meshes of its primitive cell, in the same method, at 0 K, and gives the rigid bands' values. The unfolded band's shift and slope at one pair of k-points then give the values with the dopant, and those with the same carriers in a uniform background in its place. Those points lie away from the array's Bragg planes, on HSE06's surface for the nearest of 0.5, 1, 2 or 3 carriers in the cell. An ordered array also slows an orbital just by mixing in the host's states that it folds nearby, as a random alloy wouldn't. So the slope is divided by that which the same mixture of up to 14 of the nearest would have in the rigid bands. The Fermi level and the edges keep the array's repulsion between those states, except among nearly level ones, whose mean is taken. The optical mass is ne²/ε₀ωp², with ωp unscreened, so a measured plasma edge lies lower by about √ε∞. It has no enhancement by phonons. None of these functionals has the carriers' dynamical screening, which narrows a real doped crystal's gap, and only the hybrid has part of their exchange. The absorption edge is the lowest vertical transition that the carriers don't block, whether or not it's allowed, with no excitons or band tails. The band that holds no carriers is taken to shift as its edge does. The array folds host states near the conduction edge onto each other, and the dopant's self-consistent potential mixes them. The scattering potential is the root-mean-square matrix element between those that first become nearly level, about 1.11 eV from the edge and 0.63 Å⁻¹ apart, times the cell's volume. Where a second band is nearly level at the same wavevector, the mean includes the element with it too, which may be zero by symmetry. In the Born approximation the rate of scattering between them goes as its square. It isn't a mobility, and says nothing of scattering between other states. It's left out where the dopant mixes them strongly with further levels.", "known_error": "The masses missed our check against measured plasma energies: for 10 pairs of host and dopant, HSE06's median error was 32%, and the meta-GGAs' 19 to 34%. In HSE06, Mo in In₂O₃ got no mass, and counts as a miss. P in Ge was within 1%, Sn in In₂O₃ about 10% too light, C in GaAs 45% too heavy, and Nb in SrTiO₃ 65% too light. Two labs' masses for Al in ZnO themselves differ by a factor of 1.8. The rise of the absorption edge, or of the Fermi level over the valence edge, missed our check: for 10 donors in oxides and GaN, HSE06's was always above the measured one, by a median of 0.24 eV, or 82%, and the meta-GGAs' by 0.23 to 0.29 eV. It had the right order in 39 of the 41 pairs of one lab's samples that differ by over 0.05 eV. The gap's narrowing by carriers missed our check: for Si in β-Ga₂O₃ and Zn in GaAs, HSE06 gave only about 12% of that inferred from measurements, and the meta-GGAs about 5%. In our tests on F in ZnO and Al in Si, a cutoff of 620 eV with finer grids moved the meta-GGAs' change of gap, Fermi level and mass by at most 1%. For Al in 54 atoms of Si, a finer k-mesh moved HSE06's by 3%, 1% and under 1%. The array's shape matters. For 147 dopants in two shapes of cell, scaled to one concentration, r²SCAN's change of gap differed by a median of 0.012 eV (28% of it), and for one in ten by over 0.04 eV, or more than its own size. Between two shapes of cell, for 120 donors and acceptors in r²SCAN, the dopant's effect on the Fermi level differed by a median of 0.006 eV (2% of its depth), and for one in ten by over 0.04 eV (9%). Its effect on the mass differed by under 4% of the mass for nine in ten. ", "r²SCAN, a meta-GGA": {"k_mesh": "3×3×3, through Γ", "spin": "It was run without spin.", "outcome": "Each dopant gives 2 free electrons to the host's conduction band, or 1.5×10²¹ cm⁻³.", "undoped_gap_eV": 2.006, "gap_change_eV": -0.1, "conduction_edge": {"shift_eV": -0.122, "weight_kept_percent": 97, "on_the_dopant_percent": 0.9}, "valence_edge": {"shift_eV": -0.022, "weight_kept_percent": 91, "on_the_dopant_percent": 0.0, "split_between": [{"shift_eV": -0.089, "weight_percent": 39}, {"shift_eV": 0.031, "weight_percent": 51}]}, "free_electrons": {"with_the_dopant": {"fermi_level_above_the_conduction_edge_eV": 1.371, "fermi_level_above_the_valence_edge_eV": 3.278, "absorption_edge's_rise_eV": 1.265, "optical_mass_in_electron_masses": 0.472, "unscreened_plasma_energy_eV": 2.12}, "undoped_in_a_uniform_background": {"gap_change_eV": -0.021, "fermi_level_above_the_conduction_edge_eV": 1.388, "absorption_edge's_rise_eV": 1.36, "optical_mass_in_electron_masses": 0.465, "unscreened_plasma_energy_eV": 2.14}, "undoped_with_rigid_bands": {"fermi_level_above_the_conduction_edge_eV": 1.38, "absorption_edge's_rise_eV": 1.374, "optical_mass_in_electron_masses": 0.467, "optical_mass_by_axis": {"across c": 0.473, "along c": 0.455}, "unscreened_plasma_energy_eV": 2.13, "states_at_the_fermi_level_per_eV_cm3": 2.2e+21}, "rigid_bands'_change_with_spin_orbit_coupling": {"fermi_level's_depth_eV": 0.0, "optical_mass_percent": 0}}, "band_at_the_fermi_surface": {"slope_over_the_undoped_band's": 0.99, "with_only_the_seven_nearest_put_down_to_the_array": 0.99, "with_the_array's_own_slowing": 0.96, "weight_kept_percent": 95, "on_the_dopant_percent": 0.6, "mostly_in_its_shell": "s", "on_the_replaced_atom_when_undoped_percent": 1.0}, "scattering_potential_for_electrons_eV_ang3": 90.0}, "TASK, a meta-GGA made for band gaps": {"k_mesh": "3×3×3, through Γ", "spin": "It was run without spin.", "outcome": "Each dopant gives 2 free electrons to the host's conduction band, or 1.5×10²¹ cm⁻³.", "undoped_gap_eV": 2.894, "gap_change_eV": -0.147, "conduction_edge": {"shift_eV": -0.17, "weight_kept_percent": 97, "on_the_dopant_percent": 0.9}, "valence_edge": {"shift_eV": -0.024, "weight_kept_percent": 90, "on_the_dopant_percent": 0.0, "split_between": [{"shift_eV": -0.094, "weight_percent": 36}, {"shift_eV": 0.024, "weight_percent": 54}]}, "free_electrons": {"with_the_dopant": {"fermi_level_above_the_conduction_edge_eV": 1.279, "fermi_level_above_the_valence_edge_eV": 4.026, "absorption_edge's_rise_eV": 1.124, "optical_mass_in_electron_masses": 0.488, "unscreened_plasma_energy_eV": 2.09}, "undoped_in_a_uniform_background": {"gap_change_eV": -0.054, "fermi_level_above_the_conduction_edge_eV": 1.3, "absorption_edge's_rise_eV": 1.238, "optical_mass_in_electron_masses": 0.478, "unscreened_plasma_energy_eV": 2.11}, "undoped_with_rigid_bands": {"fermi_level_above_the_conduction_edge_eV": 1.286, "absorption_edge's_rise_eV": 1.278, "optical_mass_in_electron_masses": 0.483, "optical_mass_by_axis": {"across c": 0.489, "along c": 0.472}, "unscreened_plasma_energy_eV": 2.1, "states_at_the_fermi_level_per_eV_cm3": 2.3e+21}}, "band_at_the_fermi_surface": {"slope_over_the_undoped_band's": 0.99, "with_only_the_seven_nearest_put_down_to_the_array": 0.99, "with_the_array's_own_slowing": 0.95, "weight_kept_percent": 93, "on_the_dopant_percent": 0.6, "mostly_in_its_shell": "s", "on_the_replaced_atom_when_undoped_percent": 0.9}, "scattering_potential_for_electrons_eV_ang3": 100.0}, "LAK, a meta-GGA made for gaps and bonding": {"k_mesh": "3×3×3, through Γ", "spin": "It was run without spin.", "outcome": "Each dopant gives 2 free electrons to the host's conduction band, or 1.5×10²¹ cm⁻³.", "undoped_gap_eV": 2.267, "gap_change_eV": -0.098, "conduction_edge": {"shift_eV": -0.117, "weight_kept_percent": 98, "on_the_dopant_percent": 0.9}, "valence_edge": {"shift_eV": -0.019, "weight_kept_percent": 91, "on_the_dopant_percent": 0.0, "split_between": [{"shift_eV": -0.087, "weight_percent": 39}, {"shift_eV": 0.033, "weight_percent": 51}]}, "free_electrons": {"with_the_dopant": {"fermi_level_above_the_conduction_edge_eV": 1.352, "fermi_level_above_the_valence_edge_eV": 3.521, "absorption_edge's_rise_eV": 1.248, "optical_mass_in_electron_masses": 0.468, "unscreened_plasma_energy_eV": 2.13}, "undoped_in_a_uniform_background": {"gap_change_eV": -0.008, "fermi_level_above_the_conduction_edge_eV": 1.366, "absorption_edge's_rise_eV": 1.351, "optical_mass_in_electron_masses": 0.462, "unscreened_plasma_energy_eV": 2.15}, "undoped_with_rigid_bands": {"fermi_level_above_the_conduction_edge_eV": 1.361, "absorption_edge's_rise_eV": 1.355, "optical_mass_in_electron_masses": 0.463, "optical_mass_by_axis": {"across c": 0.469, "along c": 0.45}, "unscreened_plasma_energy_eV": 2.14, "states_at_the_fermi_level_per_eV_cm3": 2.2e+21}}, "band_at_the_fermi_surface": {"slope_over_the_undoped_band's": 0.99, "with_only_the_seven_nearest_put_down_to_the_array": 0.99, "with_the_array's_own_slowing": 0.96, "weight_kept_percent": 95, "on_the_dopant_percent": 0.6, "mostly_in_its_shell": "s", "on_the_replaced_atom_when_undoped_percent": 1.0}, "scattering_potential_for_electrons_eV_ang3": 93.0}, "no_result": {"HSE06": "It wasn't run in this cell."}, "agreement": "The methods agree on the number of free carriers. At the undoped lattice the gap narrows in r²SCAN, TASK and LAK. Against the rigid bands', the optical mass changes by no more than 8% in r²SCAN, TASK and LAK."}, "run_times": ["PBEsol relaxation of a doped cell in VASP, 24 runs (28 to 56 atoms): 56 to 785 s each on 8 vCPUs (AMD EPYC, Intel Xeon).", "r²SCAN relaxation of a doped cell in VASP, 8 runs (28 to 112 atoms): 554 to 5,943 s each on 32 vCPUs (AMD EPYC, Intel Xeon).", "r²SCAN relaxation of a doped cell in VASP, 4 runs (28 atoms): 666 to 5,036 s each on 16 vCPUs (AMD EPYC, Intel Xeon).", "r²SCAN bands of the doped cell in VASP (112 atoms): 1,685 s on 32 vCPUs (Intel Xeon).", "r²SCAN bands of the undoped cell in VASP (112 atoms): 1,639 s on 32 vCPUs (AMD EPYC).", "r²SCAN bands of the undoped cell with carriers in a uniform background in VASP (112 atoms): 2,150 s on 32 vCPUs (AMD EPYC).", "TASK bands of the doped cell in VASP (112 atoms): 1,578 s on 32 vCPUs (AMD EPYC).", "TASK bands of the undoped cell in VASP (112 atoms): 3,736 s on 32 vCPUs (Intel Xeon).", "TASK bands of the undoped cell with carriers in a uniform background in VASP (112 atoms): 1,448 s on 32 vCPUs (AMD EPYC).", "LAK bands of the doped cell in VASP (112 atoms): 1,925 s on 32 vCPUs (Intel Xeon).", "LAK bands of the undoped cell in VASP (112 atoms): 1,867 s on 32 vCPUs (AMD EPYC).", "LAK bands of the undoped cell with carriers in a uniform background in VASP (112 atoms): 1,329 s on 32 vCPUs (Intel Xeon).", "r²SCAN stress of the doped cell in VASP (112 atoms): 3,259 s on 32 vCPUs (Intel Xeon).", "r²SCAN stress of the undoped cell in VASP (112 atoms): 1,840 s on 32 vCPUs (Intel Xeon)."]}